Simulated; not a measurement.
{"formula": "CdZn4Se5", "space_group": "I-4m2", "property": "point defect", "of": {"defect": "In on Cd's site"}, "method": {"name": "HSE06 supercell at one k-point, with the atoms held where r²SCAN left them after a search in PBEsol, and corrected for its size", "program": "VASP 6.6.1, with our DFT code for the band gap and the permittivities, and pydefect 0.10.1 for the correction", "known_error": "Twenty donors' levels were 0.13 eV from measured ones on average, but the eight deeper than 0.1 eV were 0.3 off and the worst 1.2."}, "notes": ["Charges from +1 to −1 were calculated, in a supercell of 90 atoms whose images lie 12.2 Å apart. There, at one mean-value k-point, away from Γ, VASP relaxed eleven defect structures with PBEsol, and then, with r²SCAN, the best at each charge that the defect held. A relaxation stops, often at its first step in the second functional, once it is predicted to gain under 4 meV more in the first or 8 meV in the second, and that gain is counted. One that runs out of steps may have up to 50 meV left. The size correction (after Kumagai and Oba) uses a static permittivity of 9.6 to 9.8 by axis.", "Only the nearest neighbours are listed, so longer bonds may be left out.", "A shallow level's depth isn't the hybrid's own, since the model takes its mass and permittivity from the study in r²SCAN.", "The remaining notes are on the crystal's structure and ground state.", "The gap in r²SCAN is typically 20 to 30% too narrow, by our tests."], "caution": "The crystal's structure or ground state is in some doubt; see the notes after the results.", "values": {"host_band_gap_eV": 2.11, "stable_charges": [1, 0], "transition_levels": [{"charges": "+1/0", "above_valence_band_eV": 2.09, "below_conduction_band_eV": 0.02, "kind": "shallow donor"}]}, "structure": {"cell": {"a": 4.057, "c": 28.986}, "sites": [["Cd", "2a", 0, 0, 0], ["Zn", "4e", 0, 0, 0.2019], ["Zn", "4e", 0, 0, 0.3944], ["Se", "2c", 0, 0.5, 0.25], ["Se", "4f", 0, 0.5, 0.0578], ["Se", "4f", 0, 0.5, 0.6537]], "relaxed_in": "r²SCAN", "starting_structure": "a calculated one from the Materials Project"}, "ground_state": {"method": "r²SCAN", "program": "our DFT code", "energy_above_hull_meV_per_atom": 9, "magnetic_order": "none"}, "notes_on_the_results": {"notes": ["VASP then ran HSE06 on three of the defect's structures and on the perfect cell, with the atoms held. Those are the states that were stable in r²SCAN or might become so, and the hybrid hasn't tested any other charge. The valence-band top is the perfect cell's highest level, moved by r²SCAN's step from its k-point to the true top, and the gap of 2.1 eV is HSE06's by our DFT code.", "As the Fermi level rises through the gap, the defect's charge goes from +1 to 0. (+1/0) is shallow: no deeper state of its electron was found, and a hydrogen-like model with a calculated band mass of 0.13 free-electron masses binds it by roughly 0.019 eV. No negative state was found to be stable in the gap (though the crossing (+1/−1) lies only 0.36 eV inside the conduction band).", "Counting from the valence-band top, the study from r²SCAN's energies, in the same gap, has (+1/0) shallow, about 0.019 eV from the conduction-band bottom by a hydrogen-like model.", "At a charge of +1, it has 4 Se at 2.60 Å, where Cd had 4 Se at 2.63 Å.", "The remaining notes are on the crystal's structure and ground state.", "Learned potentials relaxed some other structures of this formula and put them higher, and DFT didn't calculate them, so one may still be lower."]}, "run_times": {"this_property": ["Our DFT code, r²SCAN single point (10 atoms, 49 k-points): 10 s on 4 vCPUs (AMD EPYC).", "Our DFT code, HSE06 single point with band energies (10 atoms, 49 k-points, bands at 1 k-point): 58 s on 16 vCPUs (AMD EPYC).", "Our DFT code, r²SCAN single point with band energies (10 atoms, 81 k-points, bands at 4 k-points): 14 s on 4 vCPUs (AMD EPYC).", "Our DFT code, r²SCAN DFPT Γ-point phonons, permittivity and Born charges with their ground state (10 atoms, 81 k-points, 200-point k-mesh for the density and further k-points of its own for the field's response): 99 s on 16 vCPUs (AMD EPYC).", "pydefect, finite-size charge corrections, 17 runs: 2 to 4 s each on 4 vCPUs, summing to 42 s.", "Its runs, timed or not, include those on the perfect crystal, and the semilocal search for the defect's structures."]}}